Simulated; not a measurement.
{"material": "amorphous SiO₂/largely crystalline HfO₂ with an oxide layer of 50% Mg and 50% Rb", "family": "dipole layers between amorphous silica and largely crystalline hafnia", "design": {"dopant": "Rb", "codopant": "Mg", "share": 50}, "added_cations_1e14_per_cm2": {"Mg": 3.63, "Rb": 3.63}, "method": "Learned potentials made this structure. NEP89 quenched the two films, and PET-MAD relaxed them, and then, with every mass set to 25 u, melted the middle of the stack at 5000 K, held it at 3200 K for 4.5 ps, cooled it to 1400 K in 9 ps and then to 100 K, and relaxed it. r²SCAN at 500 eV (PAW, Γ point, dipole correction) then relaxed it for up to 12 steps, towards 0.12 eV/Å. Atoms tagged 0 stayed where the potentials put them, and those tagged 2 moved as one body. The undoped stacks' and crystalline oxides' values were calculated beforehand in the DFT code, with the same PAW files. A threshold shift is the vacuum step of a blank, which is the same stack with a layer of HfO₂, less this stack's.", "check_against_measurements": "This method missed its check: for six elements, differences between mean shifts were 0.32 V off, where 0.25 was allowed and predicting no change gives 0.44. That supports a large change's direction, and not its size. The other quantities are unchecked. No measured shift was compared for Rb.", "limits": "There is no silicon channel, gate metal or fixed charge, and the layer was put at the interface by hand. The potentials have no explicit long-range electrostatics. PET-MAD's energies favour large dipoles more than r²SCAN's do, so it probably exaggerates differences between layers. The slab's free faces can set its gap. The melt's height is fixed by an assumed volume for each oxide, which the added thickness mostly repeats.", "note": "This is one small glass. Its step scatters from glass to glass by 0.6 to 1.2 V, depending on the layer, so only the mean of many is a prediction. A state's shares are as the DFT code divides it among the atoms, and another division would give other shares.", "zero_of_the_shifts": "The blank only adds HfO₂ to HfO₂, which should shift nothing, yet its vacuum step lies 0.26 ± 0.05 V from that of the stack with no layer, for an unknown cause. So the zero of these shifts is unsure by about that much, and those from the blank were mostly more negative than the measured ones.", "threshold_shift_of_all_cells_V": {"mean": -1.329, "standard_error": 0.092, "cells": 126, "mean_from_the_stack_with_no_layer": -1.071}, "r2SCAN": {"vacuum_step_hafnia_less_silica_eV": -1.022, "slab_gap_eV": 3.944, "highest_filled_state_shares": {"O": 0.95, "Si": 0.0, "Hf": 0.05, "Rb": 0.0, "Mg": 0.0}, "lowest_empty_state_shares": {"O": 0.5, "Si": 0.01, "Hf": 0.46, "Rb": 0.03, "Mg": 0.01}, "threshold_shift_V": -0.922, "largest_force_left_eV_per_angstrom": 0.09, "dopants": {"Mg": {"effective_coordination_number": 4.3, "oxygen_bond_angstrom": 2.002, "share_of_its_oxygens_on_Si": 0.62, "share_of_its_oxygens_on_Hf": 0.38}, "Rb": {"effective_coordination_number": 7.13, "oxygen_bond_angstrom": 2.999, "share_of_its_oxygens_on_Si": 0.7, "share_of_its_oxygens_on_Hf": 0.43}}, "Si_O_Si_bridges": 41, "oxygens_on_one_Si": 14, "O_O_bonds": 0}, "structure_from_the_learned_potentials": {"cell_angstrom": [10.5, 10.5, 29.0], "elements": "O O O O O Si Si O Si Si Si Si O O O O O O Si O O O Si O Si Si O Si Si O O O O O O Si O O O O Si O O O O Si Si Si O O O Si Si Si O O O O O O O Si O O O Si O O Si Si O O Hf Hf O Hf Hf O Hf O O O O O Hf O O O O Hf O O Hf Hf Hf Hf Hf O Hf O O Hf Hf O O O O O O O O Hf O O Hf O Hf O O O O O Hf O O Hf O O O O O Hf O O O O Hf O Hf O O O Hf O O Rb O O Mg Mg Rb O Mg O O Mg Rb Rb", "tags": "11100010101011010011110001001100010111001110101101010011110111000111000021212112221112111112212111112221211122222222222121111112212221112112122211111111111111", "positions_angstrom": [[6.86, 1.853, 12.084], [1.592, 7.717, 10.164], [2.551, 1.306, 13.498], [3.056, 2.138, 5.396], [9.836, 2.84, 7.688], [6.588, 8.017, 8.645], [2.119, 5.775, 18.891], [6.633, 6.939, 7.441], [2.973, 8.238, 9.506], [5.746, 5.693, 6.953], [5.761, 2.94, 11.513], [9.728, 3.36, 6.134], [9.777, 9.762, 10.405], [0.329, 3.146, 14.166], [7.892, 8.933, 8.491], [4.319, 2.541, 12.109], [4.562, 0.267, 6.563], [6.863, 2.815, 7.628], [9.562, 6.73, 12.389], [9.74, 3.493, 12.113], [6.136, 4.437, 11.76], [6.585, 7.241, 10.009], [1.737, 2.535, 6.229], [1.404, 1.349, 7.306], [3.181, 6.99, 6.809], [0.307, 7.025, 9.498], [0.522, 5.616, 8.638], [4.098, 9.515, 7.43], [9.702, 2.287, 13.266], [3.604, 3.432, 14.564], [2.936, 9.624, 8.581], [5.341, 8.984, 8.319], [10.031, 4.957, 6.259], [10.083, 0.99, 12.35], [1.696, 6.51, 6.407], [0.266, 0.401, 10.993], [3.97, 8.332, 10.74], [1.006, 9.894, 14.245], [3.284, 7.019, 8.443], [5.412, 4.876, 8.314], [3.149, 2.772, 13.158], [0.491, 1.552, 9.844], [8.036, 6.257, 12.59], [1.871, 3.975, 6.998], [2.063, 3.791, 12.41], [6.883, 3.196, 6.034], [2.101, 10.266, 13.158], [0.57, 4.166, 12.884], [3.531, 8.483, 6.307], [0.277, 5.731, 12.996], [0.426, 2.668, 5.274], [4.574, 8.856, 12.137], [5.512, 3.273, 8.429], [0.095, 1.511, 8.261], [9.838, 6.679, 10.746], [9.67, 8.048, 13.266], [10.256, 8.138, 8.443], [3.34, 9.191, 13.188], [6.562, 4.777, 5.904], [5.344, 10.253, 11.896], [7.125, 7.408, 15.217], [9.335, 9.417, 8.87], [9.449, 0.382, 8.163], [4.343, 6.039, 6.228], [8.344, 2.953, 5.426], [6.567, 0.384, 12.78], [5.658, 2.692, 9.893], [5.531, 7.728, 12.769], [0.892, 5.282, 7.099], [4.426, 1.811, 6.187], [4.299, 2.592, 7.61], [5.72, 2.302, 5.338], [7.346, 1.875, 23.296], [0.574, 1.27, 19.826], [2.094, 0.731, 23.716], [0.285, 8.701, 19.481], [3.846, 1.882, 23.296], [6.912, 9.199, 17.805], [5.619, 0.319, 18.235], [2.09, 5.985, 23.724], [0.343, 3.135, 21.717], [9.094, 8.425, 23.665], [5.599, 4.37, 20.054], [6.882, 3.244, 15.342], [3.705, 8.287, 19.512], [5.598, 0.731, 23.719], [2.232, 2.033, 19.15], [1.796, 7.238, 19.604], [2.064, 9.717, 20.154], [7.555, 2.893, 19.462], [8.962, 9.311, 20.126], [0.341, 5.66, 21.909], [3.841, 7.135, 23.294], [8.232, 8.129, 16.62], [9.094, 9.792, 22.187], [9.247, 5.534, 18.212], [7.129, 8.304, 19.648], [5.615, 9.635, 20.073], [7.344, 1.272, 15.742], [1.642, 10.29, 11.561], [9.091, 5.983, 23.726], [0.343, 1.878, 23.297], [5.595, 9.796, 22.191], [8.997, 5.92, 16.262], [5.593, 5.987, 23.723], [4.302, 3.818, 17.851], [0.317, 10.4, 18.46], [2.468, 4.627, 19.998], [7.346, 0.41, 21.898], [5.593, 3.173, 23.671], [9.094, 3.17, 23.679], [2.093, 9.799, 22.187], [2.09, 8.426, 23.66], [0.342, 8.386, 21.707], [7.344, 7.132, 23.296], [0.342, 0.413, 21.901], [9.093, 4.542, 22.204], [7.353, 3.133, 21.718], [5.59, 8.427, 23.666], [5.415, 7.143, 19.662], [3.844, 8.387, 21.707], [5.538, 1.816, 19.58], [3.884, 3.021, 19.625], [3.524, 6.368, 18.206], [6.114, 0.559, 14.336], [4.993, 3.407, 15.984], [0.83, 5.313, 18.035], [7.348, 8.382, 21.709], [3.842, 5.659, 21.91], [8.6, 9.851, 15.712], [3.847, 0.413, 21.903], [5.593, 4.547, 22.201], [2.095, 3.172, 23.671], [7.409, 1.381, 17.799], [7.488, 6.746, 18.36], [8.818, 1.607, 14.375], [0.342, 7.134, 23.293], [7.417, 4.24, 17.998], [5.644, 5.517, 18.356], [9.092, 0.726, 23.717], [9.84, 7.618, 18.074], [7.345, 5.659, 21.91], [2.09, 4.546, 22.2], [3.845, 3.135, 21.714], [5.552, 5.376, 16.292], [1.506, 1.358, 16.273], [7.799, 9.867, 12.796], [8.925, 4.594, 20.025], [7.341, 5.342, 15.411], [6.289, 6.29, 11.596], [4.521, 8.1, 15.576], [4.03, 9.489, 18.005], [9.528, 9.93, 13.873], [5.15, 1.439, 16.59], [9.329, 2.025, 19.583], [7.442, 8.039, 13.404], [8.404, 4.39, 9.787], [1.001, 7.011, 15.395]]}, "structure_after_r2SCAN": {"cell_angstrom": [10.5, 10.5, 29.0], "elements": "O O O O O Si Si O Si Si Si Si O O O O O O Si O O O Si O Si Si O Si Si O O O O O O Si O O O O Si O O O O Si Si Si O O O Si Si Si O O O O O O O Si O O O Si O O Si Si O O Hf Hf O Hf Hf O Hf O O O O O Hf O O O O Hf O O Hf Hf Hf Hf Hf O Hf O O Hf Hf O O O O O O O O Hf O O Hf O Hf O O O O O Hf O O Hf O O O O O Hf O O O O Hf O Hf O O O Hf O O Rb O O Mg Mg Rb O Mg O O Mg Rb Rb", "tags": "11100010101011010011110001001100010111001110101101010011110111000111000021212112221112111112212111112221211122222222222121111112212221112112122211111111111111", "positions_angstrom": [[6.832, 1.958, 12.073], [1.607, 7.693, 10.177], [2.534, 1.431, 13.457], [3.056, 2.138, 5.396], [9.836, 2.84, 7.688], [6.588, 8.017, 8.645], [1.906, 6.214, 18.858], [6.633, 6.939, 7.441], [2.971, 8.24, 9.506], [5.746, 5.693, 6.953], [5.743, 3.032, 11.494], [9.728, 3.36, 6.134], [9.718, 9.82, 10.435], [0.317, 3.262, 14.121], [7.892, 8.933, 8.491], [4.297, 2.682, 12.102], [4.562, 0.267, 6.563], [6.863, 2.815, 7.628], [9.538, 6.838, 12.396], [9.718, 3.632, 12.068], [6.15, 4.525, 11.692], [6.59, 7.262, 10.016], [1.737, 2.535, 6.229], [1.404, 1.349, 7.306], [3.181, 6.99, 6.809], [0.308, 7.028, 9.508], [0.522, 5.616, 8.638], [4.098, 9.515, 7.43], [9.648, 2.448, 13.238], [3.5, 3.647, 14.496], [2.936, 9.624, 8.581], [5.341, 8.984, 8.319], [10.031, 4.957, 6.259], [10.017, 1.11, 12.368], [1.696, 6.51, 6.407], [0.193, 0.477, 11.017], [3.961, 8.388, 10.738], [0.981, 10.036, 14.262], [3.284, 7.019, 8.443], [5.412, 4.876, 8.314], [3.098, 2.91, 13.114], [0.456, 1.595, 9.848], [8.011, 6.378, 12.638], [1.871, 3.975, 6.998], [2.018, 3.897, 12.32], [6.883, 3.196, 6.034], [2.064, 10.389, 13.154], [0.548, 4.288, 12.844], [3.531, 8.483, 6.307], [0.253, 5.851, 13.012], [0.426, 2.668, 5.274], [4.542, 8.956, 12.13], [5.512, 3.273, 8.429], [0.095, 1.511, 8.261], [9.816, 6.718, 10.752], [9.648, 8.2, 13.21], [10.272, 8.17, 8.48], [3.301, 9.309, 13.165], [6.562, 4.777, 5.904], [5.318, 10.351, 11.897], [7.02, 7.73, 15.208], [9.321, 9.436, 8.894], [9.449, 0.382, 8.163], [4.343, 6.039, 6.228], [8.344, 2.953, 5.426], [6.514, 0.518, 12.796], [5.637, 2.706, 9.893], [5.5, 7.834, 12.766], [0.892, 5.282, 7.099], [4.426, 1.811, 6.187], [4.299, 2.592, 7.61], [5.72, 2.302, 5.338], [7.103, 2.312, 23.26], [0.336, 1.722, 19.796], [1.85, 1.169, 23.679], [0.048, 9.138, 19.452], [3.603, 2.319, 23.259], [6.695, 9.601, 17.745], [5.423, 0.734, 18.196], [1.847, 6.422, 23.687], [0.1, 3.572, 21.681], [8.85, 8.862, 23.628], [5.362, 4.805, 20.015], [6.722, 3.556, 15.323], [3.474, 8.737, 19.47], [5.355, 1.168, 23.682], [2.002, 2.476, 19.118], [1.578, 7.679, 19.563], [1.839, 10.158, 20.118], [7.307, 3.312, 19.442], [8.719, 9.724, 20.085], [0.098, 6.097, 21.872], [3.598, 7.572, 23.257], [8.066, 8.496, 16.625], [8.851, 10.23, 22.15], [9.048, 5.927, 18.204], [6.89, 8.719, 19.607], [5.381, 10.057, 20.028], [7.213, 1.593, 15.704], [1.568, 10.366, 11.578], [8.848, 6.42, 23.69], [0.1, 2.315, 23.26], [5.352, 10.233, 22.154], [8.847, 6.246, 16.265], [5.35, 6.424, 23.686], [4.1, 4.205, 17.803], [0.082, 10.839, 18.444], [2.265, 5.075, 19.966], [7.103, 0.847, 21.862], [5.35, 3.61, 23.634], [8.851, 3.607, 23.642], [1.85, 10.236, 22.151], [1.847, 8.863, 23.623], [0.099, 8.823, 21.67], [7.101, 7.569, 23.259], [0.099, 0.85, 21.864], [8.85, 4.979, 22.167], [7.11, 3.57, 21.681], [5.346, 8.865, 23.629], [5.175, 7.576, 19.58], [3.601, 8.824, 21.671], [5.299, 2.237, 19.536], [3.652, 3.455, 19.589], [3.293, 6.785, 18.138], [6.025, 0.749, 14.336], [4.836, 3.758, 15.958], [0.62, 5.722, 18.022], [7.105, 8.819, 21.672], [3.599, 6.096, 21.874], [8.532, 10.168, 15.71], [3.604, 0.85, 21.866], [5.35, 4.984, 22.164], [1.852, 3.61, 23.634], [7.204, 1.773, 17.769], [7.287, 7.15, 18.348], [8.659, 1.915, 14.328], [0.098, 7.571, 23.256], [7.185, 4.639, 17.967], [5.42, 5.926, 18.306], [8.849, 1.164, 23.68], [9.64, 8.013, 18.069], [7.102, 6.096, 21.873], [1.847, 4.983, 22.163], [3.602, 3.572, 21.677], [5.375, 5.741, 16.238], [1.747, 1.384, 16.34], [7.757, 10.02, 12.838], [8.676, 5.011, 20.011], [7.2, 5.651, 15.426], [6.268, 6.377, 11.63], [4.428, 8.447, 15.583], [3.787, 9.931, 17.954], [9.49, 10.083, 13.888], [4.956, 1.786, 16.523], [9.079, 2.45, 19.585], [7.414, 8.188, 13.374], [8.36, 4.47, 9.75], [0.915, 7.201, 15.414]]}, "run_times": ["melt and quench of 2 cells with the learned potential PET-MAD, 64 runs (158 atoms): 4,064 to 5,571 s each on 4 vCPUs (AMD EPYC).", "r²SCAN relaxation, 126 runs (158 atoms): 115 to 1,168 s each on 16 vCPUs (AMD EPYC, Intel Xeon).", "HSE06 single point, 4 runs (158 atoms): 514 to 966 s each on 16 vCPUs (AMD EPYC, Intel Xeon)."]}